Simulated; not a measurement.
{"formula": "CaRu2SiAs", "space_group": "I4mm", "property": "orbital make-up of the electronic states", "method": {"name": "r²SCAN, with Löwdin's projections of the states", "program": "our DFT code", "known_error": "In our tests on 61 crystals, our DFT code and VASP agreed within 0.05 eV on a centre and 1 point on a share nine times in ten, but another choice of orbitals often changes a share by 10 to 60% of itself, and typically moves a centre by 0.1 eV, or by 0.3 for an early metal's d and 0.7 for a metal's p."}, "notes": ["Our DFT code projects the states on free atoms' orbitals, made orthogonal by Löwdin's method, and our own script averages over energy, so counts and shares are approximate.", "A shell's centre is the mean energy of the middle 80% of its filled states, over all its element's atoms, and its marks are the means around their 10% and 90% points. Its count includes its share of the bonds, so a formally empty shell has one too.", "Energies are from the Fermi level, and states are counted down to −12 eV, or −17 for Si 3p, As 4s and As 4p. A shell may have gaps between its marks, so its centre is a mean and needn't be a level. Weight in a distant band can pull a mark far out, and the centre too.", "Densities of states are of both spins, and are converged to about 5%, except beside narrow peaks and in dips. Those at the Fermi level are averaged over about 0.1 eV, so beside a steep edge they take in its tail.", "The rest of the states lies in shells that aren't named, such as most elements' outer s, or in no orbital, as between the atoms. Most metals' empty p shells aren't projected on, so their neighbours' counts and shares take in part of that weight.", "The empty d shell of Ca is projected on for the shares, and not for the counts.", "The d shell of Ca is wide enough to take in part of the neighbours' states, so its weight at the Fermi level can be too high."], "structure": {"cell": {"a": 4.177, "c": 9.927}, "sites": [["Ca", "2a", 0, 0, 0], ["Ru", "4b", 0, 0.5, 0.2475], ["Si", "2a", 0, 0, 0.6387], ["As", "2a", 0, 0, 0.3714]], "relaxed_in": "r²SCAN", "starting_structure": "a calculated one from the Open Quantum Materials Database"}, "values": {"filled_shells": {"Ru 4d": {"electrons_per_atom": 7.6, "centre_eV": -2.45, "lower_mark_eV": -5.0, "upper_mark_eV": -0.7}, "Si 3p": {"electrons_per_atom": 2.8, "centre_eV": -3.62, "lower_mark_eV": -5.9, "upper_mark_eV": -1.6}, "As 4s": {"electrons_per_atom": 1.6, "centre_eV": -12.12, "lower_mark_eV": -12.6, "upper_mark_eV": -7.1}, "As 4p": {"electrons_per_atom": 3.6, "centre_eV": -4.43, "lower_mark_eV": -6.2, "upper_mark_eV": -1.8}}, "states_at_the_fermi_level_per_eV_per_atom": 0.55, "mean_states_per_eV_per_atom_in_ranges_from_the_fermi_level": {"−1.5 to 0 eV": 0.77, "−0.3 to 0 eV": 0.56, "0 to 0.3 eV": 0.38, "0 to 1.5 eV": 0.36}, "shares_at_the_fermi_level_percent": {"Ru 4d": 56, "Ca 3d": 15, "As 4p": 8, "Si 3p": 7, "As 4s": 2, "the rest": 12}, "states_at_the_fermi_level_per_eV_per_atom_of_its_element": {"Ca 3d": 0.4, "Ru 4d": 0.77, "Si 3p": 0.2, "As 4s": 0.049, "As 4p": 0.23}}, "ground_state": {"method": "r²SCAN", "program": "our DFT code", "energy_above_hull_meV_per_atom": 8, "magnetic_order": "none"}, "notes_on_the_results": {"notes": ["Within 1.5 eV of the Fermi level the density of states, per eV and atom and averaged over about 0.1 eV, is highest (1.28) at −1.40 eV. It stays above half of that from −2.53 to −0.73 eV, which reaches beyond those 1.5 eV. Within 1.5 eV of the Fermi level it is lowest (0.28) at +0.60 eV."]}, "run_times": {"this_property": ["Our DFT code, r²SCAN single point with density of states, 2 runs (5 atoms, 9×9×9 k-mesh, 17×17×17 k-mesh for the density of states): 50 to 57 s each on 4 vCPUs (AMD EPYC).", "Of these, the runs added for the analysis of the shells (methods run: r²SCAN) used 3.8 vCPU-minutes.", "Of these, the runs added for the analysis of the Fermi level (methods run: r²SCAN) used 3.3 vCPU-minutes.", "A calculation may also rest on runs that weren't added for it."]}}